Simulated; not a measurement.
{"pair": "Li–Hf", "atomic_numbers": [3, 72], "series": ["Short-range repulsion between Li and another atom", "Short-range repulsion between Hf and another atom"], "about": "The energy of two neutral atoms as they're pushed together, over that of the separate atoms in the same method. It sets how an ion scatters and slows in plasma etching, sputtering and implantation. Each value is that of the lowest electronic state found with the nuclei at rest. A real collision can be too fast to stay in that state, and can eject electrons, and in a solid the neighbours change the last few eV.", "method": "All-electron calculations in PySCF, spin-unrestricted, with scalar relativity (spin-free X2C), Gaussian nuclei, density fitting and no spin–orbit coupling. The basis is Dyall's uncontracted all-electron triple-zeta one, to which we added even-tempered diffuse functions, and d and f functions in its gaps. It has no counterpoise correction. Of the functionals, r²SCAN is the main one, and only ωB97M-V has a term for dispersion.", "search": "At each distance r²SCAN searched the spins and the numbers of filled σ, π, δ and φ orbitals, in the like double-zeta basis, with real orbitals and the symmetry C2v. It moved one electron at a time, tried the neighbouring distances' configurations and orbitals, and tried opposite spins on the two atoms. The other methods ranked up to twelve of its configurations within 2 eV of its lowest, in that basis. Its own lowest few and each of theirs were then run in the triple-zeta basis, where each method gives its lowest. They all start from r²SCAN's orbitals, so they can miss a state that it puts higher or lacks, as where Hartree–Fock would part the two spins further, or slide into another of the same symmetry. No solution's stability was tested, so one may be a saddle point, and too high. For each free atom, up to eight within 2 eV were run in every method. A d-block atom was also run from every high-spin filling of its s and d orbitals, and of their hybrids. Under about 100 eV, Hartree–Fock then made a like search of its own for the pair, and gives the lower of its two results. MP2 and CCSD(T) weren't run on that search's states.", "correlated_methods": "CCSD(T) is unrestricted MP2 in the triple-zeta basis, plus the difference between CCSD(T) and MP2 in the double-zeta one, without its highest empty orbitals. For the pair it's the lowest over the configurations that are lowest in r²SCAN, ωB97M-V or MP2. A run with an amplitude over 0.6 has broken down, and isn't counted, for the pair or for an atom. CCSD(T) also needs the same Hartree–Fock determinant in both bases. So under 100 eV it isn't given where a jump in the difference between their MP2 correlation energies suggests otherwise, as at about 0.2% of points. MP2 and CCSD(T) correlate the outer 29 of the 75 electrons, and are given only at distances where a gap still lies between those and the rest. In MP2 tests of four heavy pairs that freeze shallow shells, that raised the repulsion by up to 4% at 20 to 110 eV, and by up to 16% at a few eV.", "formulas": "ZBL, Kr–C and Molière aren't calculations of this pair. They're the general screened Coulomb formulas that simulators of sputtering and implantation use, with the last two on Firsov's screening length, as in SDTrimSP's manual (Mutzke et al., report IPP 2019-02).", "numerical_checks": "A sample of 89 pairs was searched again, about twice as widely. Atoms with open d shells are the hardest to search, and there is one such atom in 39 of those pairs, and two in 14. Of the sample's 1845 distances, the second search was over 0.05 eV lower at 5 (at worst by 0.08 eV, for Mg–La at 2.2 Å, or 4% of its energy of 2.11 eV), and the first at 4 (at worst by 0.12 eV, for Br–Zr at 2 Å, or 7.1% of its energy of -1.67 eV). At 24 test geometries of 12 pairs, a much finer grid, exact integrals on the same density, and dropping fewer nearly dependent functions each moved r²SCAN's repulsion by at most 0.004 eV, and at most 0.7%.", "lab_check": "This sort of pair hasn't been checked against measurements, which we have only for pairs of noble gases. Pairs of noble gases missed our check against 26 curves of 14 pairs, which were fitted to the scattering of fast beams between 1954 and 1974, and mostly come from one review (Leonas, Sov. Phys. Usp. 15, 266 (1973)). At the middles of those curves, from 0.4 to 78 eV, r²SCAN's closest approach is off by a mean 5.4% (the mark was 5%, the signed mean is +3.7% and the worst 13%), CCSD(T)'s by 5.4% and the ZBL formula's by 9.7%. In its changes between pairs, of a mean 0.61 Å, r²SCAN is off by 21% (the mark was a third), with the right sign in 219 of the 222 over 0.1 Å.", "doubts": ["All the methods lack spin–orbit coupling, which is strong in Hf. In rough tests of six pairs with W, Pt, Pb or Bi (smeared r²SCAN without spin, in the double-zeta basis), it raised the repulsion by 8 to 48% at 2 to 5 eV, and moved it by up to 5% near 35 eV, and by at most 0.6% over 200 eV. So the last few eV are probably too low, and the free atom's spin needn't be the real one's.", "Some of these results are doubtful; see the notes after them."], "free_atoms_in_r²SCAN": {"Li": {"spin": 1, "highest_filled_level_eV": -3.26}, "Hf": {"spin": 2, "highest_filled_level_eV": -3.78}}, "energies_eV": [{"distance_Å": 0.125, "r²SCAN": 9118.2, "LDA": 9115.2, "PBE0": 9116.6, "ωB97M-V": 9118.0, "Hartree–Fock": 9115.0, "MP2": 9115.4, "CCSD(T)": 9115.2, "ZBL": 9960.5, "Kr–C": 9397.8, "Molière": 9006.2}, {"distance_Å": 0.15, "r²SCAN": 6518.9, "LDA": 6516.2, "PBE0": 6517.4, "ωB97M-V": 6518.7, "Hartree–Fock": 6515.5, "MP2": 6515.9, "CCSD(T)": 6515.7, "ZBL": 7202.6, "Kr–C": 6751.6, "Molière": 6485.5}, {"distance_Å": 0.2, "r²SCAN": 3609.1, "LDA": 3607.9, "PBE0": 3608.3, "ωB97M-V": 3609.2, "Hartree–Fock": 3605.4, "MP2": 3605.6, "CCSD(T)": 3605.5, "ZBL": 4140.0, "Kr–C": 3857.5, "Molière": 3744.9}, {"distance_Å": 0.25, "r²SCAN": 2180.5, "LDA": 2179.6, "PBE0": 2180.0, "ωB97M-V": 2181.0, "Hartree–Fock": 2177.3, "MP2": 2177.2, "CCSD(T)": 2177.1, "ZBL": 2584.4, "Kr–C": 2405.4, "Molière": 2384.7}, {"distance_Å": 0.3, "r²SCAN": 1415.8, "LDA": 1414.6, "PBE0": 1415.5, "ωB97M-V": 1416.6, "Hartree–Fock": 1413.8, "MP2": 1413.0, "CCSD(T)": 1413.2, "ZBL": 1705.3, "Kr–C": 1587.1, "Molière": 1621.7}, {"distance_Å": 0.35, "r²SCAN": 966.2, "LDA": 964.6, "PBE0": 966.2, "ωB97M-V": 966.9, "Hartree–Fock": 965.7, "MP2": 963.9, "CCSD(T)": 964.2, "ZBL": 1172.4, "Kr–C": 1090.0, "Molière": 1154.4}, {"distance_Å": 0.4, "r²SCAN": 679.4, "LDA": 677.4, "PBE0": 679.5, "ωB97M-V": 680.1, "Hartree–Fock": 680.4, "MP2": 677.3, "CCSD(T)": 677.9, "ZBL": 832.2, "Kr–C": 771.6, "Molière": 849.1}, {"distance_Å": 0.45, "r²SCAN": 487.6, "LDA": 485.3, "PBE0": 487.7, "ωB97M-V": 488.1, "Hartree–Fock": 489.3, "MP2": 485.3, "CCSD(T)": 486.2, "ZBL": 606.2, "Kr–C": 559.6, "Molière": 639.6}, {"distance_Å": 0.5, "r²SCAN": 356.4, "LDA": 354.1, "PBE0": 356.6, "ωB97M-V": 356.8, "Hartree–Fock": 358.7, "MP2": 354.1, "CCSD(T)": 355.3, "ZBL": 451.1, "Kr–C": 414.1, "Molière": 490.4}, {"distance_Å": 0.6, "r²SCAN": 201.3, "LDA": 199.1, "PBE0": 201.6, "ωB97M-V": 201.7, "Hartree–Fock": 204.4, "MP2": 199.4, "CCSD(T)": 200.7, "ZBL": 262.8, "Kr–C": 238.0, "Molière": 299.3}, {"distance_Å": 0.7, "r²SCAN": 121.5, "LDA": 119.3, "PBE0": 121.7, "ωB97M-V": 121.9, "Hartree–Fock": 124.8, "MP2": 120.1, "CCSD(T)": 121.3, "ZBL": 161.2, "Kr–C": 143.9, "Molière": 189.0}, {"distance_Å": 0.8, "r²SCAN": 76.44, "LDA": 74.39, "PBE0": 76.66, "ωB97M-V": 76.8, "Hartree–Fock": 79.78, "MP2": 75.6, "CCSD(T)": 76.59, "ZBL": 102.8, "Kr–C": 90.43, "Molière": 122.1}, {"distance_Å": 0.9, "r²SCAN": 48.97, "LDA": 47.05, "PBE0": 49.12, "ωB97M-V": 49.23, "Hartree–Fock": 52.06, "MP2": 48.44, "CCSD(T)": 49.04, "ZBL": 67.47, "Kr–C": 58.55, "Molière": 80.23}, {"distance_Å": 1.0, "r²SCAN": 31.58, "LDA": 29.82, "PBE0": 31.65, "ωB97M-V": 31.75, "Hartree–Fock": 34.3, "MP2": 31.23, "CCSD(T)": 31.65, "ZBL": 45.37, "Kr–C": 38.79, "Molière": 53.4}, {"distance_Å": 1.1, "r²SCAN": 20.5, "LDA": 18.92, "PBE0": 20.53, "ωB97M-V": 20.6, "Hartree–Fock": 22.88, "MP2": 20.33, "CCSD(T)": 20.55, "ZBL": 31.11, "Kr–C": 26.16, "Molière": 35.9}, {"distance_Å": 1.2, "r²SCAN": 13.47, "LDA": 12.05, "PBE0": 13.47, "ωB97M-V": 13.53, "Hartree–Fock": 15.57, "MP2": 13.51, "CCSD(T)": 13.51, "ZBL": 21.71, "Kr–C": 17.89, "Molière": 24.34}, {"distance_Å": 1.3, "r²SCAN": 9.009, "LDA": 7.745, "PBE0": 9.009, "ωB97M-V": 9.05, "Hartree–Fock": 10.84, "MP2": 9.24, "CCSD(T)": 9.056, "ZBL": 15.38, "Kr–C": 12.37, "Molière": 16.62}, {"distance_Å": 1.4, "r²SCAN": 6.168, "LDA": 5.042, "PBE0": 6.175, "ωB97M-V": 6.208, "Hartree–Fock": 7.697, "MP2": 6.196, "CCSD(T)": 6.135, "ZBL": 11.05, "Kr–C": 8.625, "Molière": 11.42}, {"distance_Å": 1.5, "r²SCAN": 4.325, "LDA": 3.323, "PBE0": 4.345, "ωB97M-V": 4.379, "Hartree–Fock": 5.606, "MP2": 4.34, "CCSD(T)": 4.312, "ZBL": 8.04, "Kr–C": 6.059, "Molière": 7.882}, {"distance_Å": 1.6, "r²SCAN": 3.09, "LDA": 2.195, "PBE0": 3.125, "ωB97M-V": 3.169, "Hartree–Fock": 4.168, "MP2": 3.138, "CCSD(T)": 3.076, "ZBL": 5.92, "Kr–C": 4.282, "Molière": 5.466}, {"distance_Å": 1.8, "r²SCAN": 1.483, "LDA": 0.868, "PBE0": 1.664, "ωB97M-V": 1.748, "Hartree–Fock": 2.356, "MP2": 1.729, "CCSD(T)": 1.595, "ZBL": 3.314, "Kr–C": 2.168, "Molière": 2.658}, {"distance_Å": 2.0, "r²SCAN": 0.479, "LDA": -0.057, "PBE0": 0.591, "ωB97M-V": 0.707, "Hartree–Fock": 1.292, "MP2": 0.976, "CCSD(T)": 0.682, "ZBL": 1.927, "Kr–C": 1.114, "Molière": 1.309}, {"distance_Å": 2.2, "r²SCAN": -0.087, "LDA": -0.649, "PBE0": -0.021, "ωB97M-V": 0.108, "Hartree–Fock": 0.654, "MP2": 0.393, "CCSD(T)": 0.034, "ZBL": 1.156, "Kr–C": 0.578, "Molière": 0.651}, {"distance_Å": 2.4, "r²SCAN": -0.357, "LDA": -0.948, "PBE0": -0.338, "ωB97M-V": -0.206, "Hartree–Fock": 0.307, "MP2": -0.193, "CCSD(T)": -0.341, "ZBL": 0.712, "Kr–C": 0.303, "Molière": 0.327}], "closest_approach": {"about": "The turning point of a head-on collision with that energy in the centre-of-mass frame, by interpolating each method's energies.", "values": [{"energy_eV": 1, "distance_Å": {"r²SCAN": 1.883, "LDA": 1.776, "PBE0": 1.912, "ωB97M-V": 1.933, "Hartree–Fock": 2.078, "MP2": 1.993, "CCSD(T)": 1.922, "ZBL": 2.259, "Kr–C": 2.033, "Molière": 2.077}, "formulas'_errors_in_%_of_r²SCAN's_distance": {"ZBL": 19.9, "Kr–C": 7.9, "Molière": 10.3}, "of_the_methods_but_Hartree–Fock": {"spread_in_%_of_r²SCAN's_distance": 11.5, "against_ZBL": "all stop the atoms closer together"}}, {"energy_eV": 3, "distance_Å": {"r²SCAN": 1.609, "LDA": 1.525, "PBE0": 1.613, "ωB97M-V": 1.618, "Hartree–Fock": 1.715, "MP2": 1.614, "CCSD(T)": 1.608, "ZBL": 1.836, "Kr–C": 1.704, "Molière": 1.766}, "formulas'_errors_in_%_of_r²SCAN's_distance": {"ZBL": 14.1, "Kr–C": 5.9, "Molière": 9.8}, "of_the_methods_but_Hartree–Fock": {"spread_in_%_of_r²SCAN's_distance": 5.8, "against_ZBL": "all stop the atoms closer together"}}, {"energy_eV": 10, "distance_Å": {"r²SCAN": 1.273, "LDA": 1.242, "PBE0": 1.273, "ωB97M-V": 1.275, "Hartree–Fock": 1.323, "MP2": 1.279, "CCSD(T)": 1.275, "ZBL": 1.431, "Kr–C": 1.359, "Molière": 1.436}, "formulas'_errors_in_%_of_r²SCAN's_distance": {"ZBL": 12.4, "Kr–C": 6.7, "Molière": 12.7}, "of_the_methods_but_Hartree–Fock": {"spread_in_%_of_r²SCAN's_distance": 2.9, "against_ZBL": "all stop the atoms closer together"}}, {"energy_eV": 30, "distance_Å": {"r²SCAN": 1.012, "LDA": 0.999, "PBE0": 1.012, "ωB97M-V": 1.013, "Hartree–Fock": 1.033, "MP2": 1.009, "CCSD(T)": 1.012, "ZBL": 1.11, "Kr–C": 1.065, "Molière": 1.146}, "formulas'_errors_in_%_of_r²SCAN's_distance": {"ZBL": 9.7, "Kr–C": 5.2, "Molière": 13.3}, "of_the_methods_but_Hartree–Fock": {"spread_in_%_of_r²SCAN's_distance": 1.4, "against_ZBL": "all stop the atoms closer together"}}, {"energy_eV": 100, "distance_Å": {"r²SCAN": 0.741, "LDA": 0.737, "PBE0": 0.742, "ωB97M-V": 0.742, "Hartree–Fock": 0.749, "MP2": 0.739, "CCSD(T)": 0.741, "ZBL": 0.806, "Kr–C": 0.778, "Molière": 0.847}, "formulas'_errors_in_%_of_r²SCAN's_distance": {"ZBL": 8.8, "Kr–C": 4.9, "Molière": 14.3}, "of_the_methods_but_Hartree–Fock": {"spread_in_%_of_r²SCAN's_distance": 0.7, "against_ZBL": "all stop the atoms closer together"}}, {"energy_eV": 300, "distance_Å": {"r²SCAN": 0.529, "LDA": 0.528, "PBE0": 0.529, "ωB97M-V": 0.529, "Hartree–Fock": 0.53, "MP2": 0.528, "CCSD(T)": 0.528, "ZBL": 0.574, "Kr–C": 0.557, "Molière": 0.599}, "formulas'_errors_in_%_of_r²SCAN's_distance": {"ZBL": 8.6, "Kr–C": 5.3, "Molière": 13.4}, "of_the_methods_but_Hartree–Fock": {"spread_in_%_of_r²SCAN's_distance": 0.3, "against_ZBL": "all stop the atoms closer together"}}, {"energy_eV": 1000, "distance_Å": {"r²SCAN": 0.3453, "LDA": 0.3451, "PBE0": 0.3453, "ωB97M-V": 0.3454, "Hartree–Fock": 0.3452, "MP2": 0.345, "CCSD(T)": 0.345, "ZBL": 0.3727, "Kr–C": 0.3621, "Molière": 0.3728}, "formulas'_errors_in_%_of_r²SCAN's_distance": {"ZBL": 7.9, "Kr–C": 4.9, "Molière": 8.0}, "of_the_methods_but_Hartree–Fock": {"spread_in_%_of_r²SCAN's_distance": 0.1, "against_ZBL": "all stop the atoms closer together"}}, {"energy_eV": 3000, "distance_Å": {"r²SCAN": 0.2175, "LDA": 0.2175, "PBE0": 0.2175, "ωB97M-V": 0.2175, "Hartree–Fock": 0.2174, "MP2": 0.2174, "CCSD(T)": 0.2174, "ZBL": 0.2334, "Kr–C": 0.2257, "Molière": 0.2235}, "formulas'_errors_in_%_of_r²SCAN's_distance": {"ZBL": 7.3, "Kr–C": 3.8, "Molière": 2.8}, "of_the_methods_but_Hartree–Fock": {"spread_in_%_of_r²SCAN's_distance": 0.1, "against_ZBL": "all stop the atoms closer together"}}]}, "momentum_transfer_cross_section": {"about": "The classical scattering integral of 1 − cos θ over the impact area, at that energy in the centre-of-mass frame, by our own quadrature. A calculated curve counts only where it's positive, so the pair's attraction is left out. The nuclear stopping is the energy that the moving atom loses to one at rest, integrated over the impact area, and so is that area times half its loss in a head-on collision. It's for the elements' mean masses, and leaves out electronic stopping.", "values": [{"energy_eV": 100, "area_Å²": {"r²SCAN": 2.13, "LDA": 2.09, "PBE0": 2.13, "ωB97M-V": 2.13, "Hartree–Fock": 2.18, "MP2": 2.11, "CCSD(T)": 2.13, "ZBL": 2.51, "Kr–C": 2.33, "Molière": 2.75}, "formulas'_errors_in_%_of_r²SCAN's_area": {"ZBL": 18.1, "Kr–C": 9.7, "Molière": 29.5}, "nuclear_stopping": {"Li on Hf": {"energy_in_the_laboratory_eV": 104, "eV_Å²": {"r²SCAN": 15.9, "ZBL": 18.8}}, "Hf on Li": {"energy_in_the_laboratory_eV": 2672, "eV_Å²": {"r²SCAN": 409.0, "ZBL": 483.0}}}}, {"energy_eV": 300, "area_Å²": {"r²SCAN": 1.12, "LDA": 1.12, "PBE0": 1.13, "ωB97M-V": 1.13, "Hartree–Fock": 1.14, "MP2": 1.12, "CCSD(T)": 1.12, "ZBL": 1.33, "Kr–C": 1.24, "Molière": 1.47}, "formulas'_errors_in_%_of_r²SCAN's_area": {"ZBL": 18.1, "Kr–C": 10.6, "Molière": 30.5}, "nuclear_stopping": {"Li on Hf": {"energy_in_the_laboratory_eV": 312, "eV_Å²": {"r²SCAN": 25.2, "ZBL": 29.8}}, "Hf on Li": {"energy_in_the_laboratory_eV": 8016, "eV_Å²": {"r²SCAN": 649.0, "ZBL": 767.0}}}}, {"energy_eV": 1000, "area_Å²": {"r²SCAN": 0.506, "LDA": 0.506, "PBE0": 0.507, "ωB97M-V": 0.507, "Hartree–Fock": 0.507, "MP2": 0.505, "CCSD(T)": 0.506, "ZBL": 0.591, "Kr–C": 0.558, "Molière": 0.619}, "formulas'_errors_in_%_of_r²SCAN's_area": {"ZBL": 16.7, "Kr–C": 10.2, "Molière": 22.3}, "nuclear_stopping": {"Li on Hf": {"energy_in_the_laboratory_eV": 1039, "eV_Å²": {"r²SCAN": 37.9, "ZBL": 44.2}}, "Hf on Li": {"energy_in_the_laboratory_eV": 26719, "eV_Å²": {"r²SCAN": 975.0, "ZBL": 1140.0}}}}, {"energy_eV": 3000, "area_Å²": {"r²SCAN": 0.215, "LDA": 0.214, "PBE0": 0.215, "ωB97M-V": 0.215, "Hartree–Fock": 0.214, "MP2": 0.214, "CCSD(T)": 0.214, "ZBL": 0.25, "Kr–C": 0.235, "Molière": 0.24}, "formulas'_errors_in_%_of_r²SCAN's_area": {"ZBL": 16.4, "Kr–C": 9.4, "Molière": 11.8}, "nuclear_stopping": {"Li on Hf": {"energy_in_the_laboratory_eV": 3117, "eV_Å²": {"r²SCAN": 48.2, "ZBL": 56.1}}, "Hf on Li": {"energy_in_the_laboratory_eV": 80157, "eV_Å²": {"r²SCAN": 1240.0, "ZBL": 1440.0}}}}]}, "electronic_states": {"about": "In r²SCAN. The screening is the energy as a share of the bare nuclei's repulsion. The spin is the excess of electrons with one spin over those with the other, or 2S. Where S² is well over S(S + 1), the determinant mixes several spin states, and its spin needn't be the true ground state's. Other methods' spins are given where their lowest configuration's differs. A dipole is positive if the second atom's end is. The next configuration's energy is over the lowest's, and is given only where one that was run lies within 1 eV. It has to differ in its numbers of σ, π, δ or φ electrons, or of doubly filled orbitals.", "values": [{"distance_Å": 0.125, "screening": 0.366, "electrons": "27 σ, 30 π, 14 δ, 4 φ", "spin": 5, "S²": 8.76, "highest_filled_level_eV": -4.79, "dipole_D": 0.28, "starts_tried": 17}, {"distance_Å": 0.15, "screening": 0.314, "electrons": "27 σ, 30 π, 14 δ, 4 φ", "spin": 5, "S²": 8.76, "highest_filled_level_eV": -4.78, "dipole_D": 0.22, "starts_tried": 16}, {"distance_Å": 0.2, "screening": 0.232, "electrons": "27 σ, 30 π, 14 δ, 4 φ", "spin": 5, "S²": 8.76, "highest_filled_level_eV": -4.39, "dipole_D": 0.16, "starts_tried": 16}, {"distance_Å": 0.25, "screening": 0.175, "electrons": "27 σ, 30 π, 14 δ, 4 φ", "spin": 5, "S²": 8.76, "highest_filled_level_eV": -4.15, "dipole_D": 0.2, "next_configuration_eV": 0.73, "starts_tried": 16}, {"distance_Å": 0.3, "screening": 0.137, "electrons": "27 σ, 30 π, 14 δ, 4 φ", "spin": 5, "S²": 8.76, "highest_filled_level_eV": -3.9, "dipole_D": 0.27, "spin_in_other_methods": {"ωB97M-V": 3, "CCSD(T)": 3}, "next_configuration_eV": 0.39, "starts_tried": 22}, {"distance_Å": 0.35, "screening": 0.109, "electrons": "28 σ, 30 π, 13 δ, 4 φ", "spin": 3, "S²": 3.77, "highest_filled_level_eV": -4.83, "dipole_D": 0.77, "spin_in_other_methods": {"Hartree–Fock": 5}, "next_configuration_eV": 0.02, "starts_tried": 23}, {"distance_Å": 0.4, "screening": 0.0874, "electrons": "28 σ, 30 π, 13 δ, 4 φ", "spin": 3, "S²": 3.77, "highest_filled_level_eV": -4.91, "dipole_D": 0.98, "spin_in_other_methods": {"LDA": 1}, "next_configuration_eV": 0.33, "starts_tried": 23}, {"distance_Å": 0.45, "screening": 0.0705, "electrons": "28 σ, 30 π, 13 δ, 4 φ", "spin": 3, "S²": 3.77, "highest_filled_level_eV": -4.67, "dipole_D": 1.19, "spin_in_other_methods": {"LDA": 1, "PBE0": 1, "ωB97M-V": 1, "MP2": 1, "CCSD(T)": 1}, "next_configuration_eV": 0.1, "starts_tried": 20}, {"distance_Å": 0.5, "screening": 0.0573, "electrons": "28 σ, 31 π, 12 δ, 4 φ", "spin": 1, "S²": 0.84, "highest_filled_level_eV": -4.53, "dipole_D": 0.93, "spin_in_other_methods": {"Hartree–Fock": 3}, "next_configuration_eV": 0.14, "starts_tried": 19}, {"distance_Å": 0.6, "screening": 0.0388, "electrons": "28 σ, 31 π, 12 δ, 4 φ", "spin": 1, "S²": 0.79, "highest_filled_level_eV": -4.28, "dipole_D": 1.46, "next_configuration_eV": 0.55, "starts_tried": 15}, {"distance_Å": 0.7, "screening": 0.0273, "electrons": "28 σ, 31 π, 12 δ, 4 φ", "spin": 1, "S²": 0.78, "highest_filled_level_eV": -4.11, "dipole_D": 1.9, "next_configuration_eV": 0.79, "starts_tried": 15}, {"distance_Å": 0.8, "screening": 0.0197, "electrons": "28 σ, 31 π, 12 δ, 4 φ", "spin": 1, "S²": 0.78, "highest_filled_level_eV": -4.02, "dipole_D": 2.13, "next_configuration_eV": 0.86, "starts_tried": 15}, {"distance_Å": 0.9, "screening": 0.0142, "electrons": "28 σ, 31 π, 12 δ, 4 φ", "spin": 1, "S²": 0.78, "highest_filled_level_eV": -3.97, "dipole_D": 2.12, "next_configuration_eV": 0.83, "starts_tried": 15}, {"distance_Å": 1.0, "screening": 0.0102, "electrons": "28 σ, 31 π, 12 δ, 4 φ", "spin": 1, "S²": 0.79, "highest_filled_level_eV": -3.93, "dipole_D": 1.94, "next_configuration_eV": 0.75, "starts_tried": 15}, {"distance_Å": 1.1, "screening": 0.00725, "electrons": "28 σ, 31 π, 12 δ, 4 φ", "spin": 1, "S²": 0.81, "highest_filled_level_eV": -3.89, "dipole_D": 1.64, "next_configuration_eV": 0.65, "starts_tried": 15}, {"distance_Å": 1.2, "screening": 0.0052, "electrons": "28 σ, 31 π, 12 δ, 4 φ", "spin": 1, "S²": 0.83, "highest_filled_level_eV": -3.84, "dipole_D": 1.25, "next_configuration_eV": 0.54, "starts_tried": 15}, {"distance_Å": 1.3, "screening": 0.00377, "electrons": "28 σ, 31 π, 12 δ, 4 φ", "spin": 1, "S²": 0.84, "highest_filled_level_eV": -3.79, "dipole_D": 0.83, "spin_in_other_methods": {"Hartree–Fock": 3}, "next_configuration_eV": 0.44, "starts_tried": 15}, {"distance_Å": 1.4, "screening": 0.00278, "electrons": "28 σ, 31 π, 12 δ, 4 φ", "spin": 1, "S²": 0.86, "highest_filled_level_eV": -3.71, "dipole_D": 0.41, "spin_in_other_methods": {"Hartree–Fock": 3}, "next_configuration_eV": 0.33, "starts_tried": 18}, {"distance_Å": 1.5, "screening": 0.00209, "electrons": "28 σ, 31 π, 12 δ, 4 φ", "spin": 1, "S²": 0.86, "highest_filled_level_eV": -3.61, "dipole_D": 0.03, "spin_in_other_methods": {"Hartree–Fock": 3}, "next_configuration_eV": 0.22, "starts_tried": 18}, {"distance_Å": 1.6, "screening": 0.00159, "electrons": "28 σ, 31 π, 12 δ, 4 φ", "spin": 1, "S²": 0.86, "highest_filled_level_eV": -3.49, "dipole_D": -0.28, "spin_in_other_methods": {"Hartree–Fock": 3}, "next_configuration_eV": 0.11, "starts_tried": 18}, {"distance_Å": 1.8, "screening": 0.000858, "electrons": "28 σ, 30 π, 13 δ, 4 φ", "spin": 3, "S²": 3.86, "highest_filled_level_eV": -3.16, "dipole_D": -1.95, "spin_in_other_methods": {"LDA": 1, "PBE0": 1, "ωB97M-V": 1, "MP2": 1, "CCSD(T)": 1}, "next_configuration_eV": 0.12, "starts_tried": 20}, {"distance_Å": 2.0, "screening": 0.000308, "electrons": "28 σ, 30 π, 13 δ, 4 φ", "spin": 3, "S²": 3.86, "highest_filled_level_eV": -3.0, "dipole_D": -2.11, "next_configuration_eV": 0.11, "starts_tried": 19}, {"distance_Å": 2.2, "screening": -6.15e-05, "electrons": "28 σ, 30 π, 13 δ, 4 φ", "spin": 3, "S²": 3.85, "highest_filled_level_eV": -2.87, "dipole_D": -2.21, "next_configuration_eV": 0.13, "starts_tried": 20}, {"distance_Å": 2.4, "screening": -0.000276, "electrons": "28 σ, 30 π, 13 δ, 4 φ", "spin": 3, "S²": 3.83, "highest_filled_level_eV": -2.76, "dipole_D": -2.38, "next_configuration_eV": 0.12, "starts_tried": 20}]}, "convergence_with_the_basis": [{"distance_Å": 0.2, "r²SCAN_eV": {"double_zeta": 3623.5, "triple_zeta": 3609.1, "quadruple_zeta": 3605.7}, "triple_over_quadruple_in_%": 0.1}, {"distance_Å": 0.5, "r²SCAN_eV": {"double_zeta": 358.4, "triple_zeta": 356.4, "quadruple_zeta": 356.0}, "triple_over_quadruple_in_%": 0.1}, {"distance_Å": 1.0, "r²SCAN_eV": {"double_zeta": 31.87, "triple_zeta": 31.58, "quadruple_zeta": 31.51}, "triple_over_quadruple_in_%": 0.2}, {"distance_Å": 1.6, "r²SCAN_eV": {"double_zeta": 3.114, "triple_zeta": 3.09, "quadruple_zeta": 3.086}, "triple_over_quadruple_in_%": 0.1}], "against_VASP": {"about": "How close VASP's PAW files can come. These are other runs than those above: r²SCAN without spin and with Fermi smearing of 0.3 eV, for the pair and its atoms, so that both codes treat spin and occupations alike. The values are free energies. VASP had its PBE-made files, a cubic box of 11 Å and the stated cutoff. Its error is against PySCF with all electrons, and includes those of its frozen cores, its overlapping spheres, its cutoff and its box, and that of PySCF's basis. The box's reached 3.5% in tests with Cs, at 3 eV. VASP's error is given as a percentage only where the all-electron repulsion is over 3 eV. A null is a run that didn't converge or finish, as VASP's may not where its spheres overlap far.", "values": [{"distance_Å": 0.7, "all_electrons_eV": 121.2, "VASP_eV": {"Li and Hf at 400 eV": 20.82, "Li_sv and Hf_pv at 500 eV": 75.38, "Li_AE_GW and Hf_sv_GW at 900 eV": 128.8}, "error_in_%": {"Li and Hf at 400 eV": -82.8, "Li_sv and Hf_pv at 500 eV": -37.8, "Li_AE_GW and Hf_sv_GW at 900 eV": 6.3}}, {"distance_Å": 0.8, "all_electrons_eV": 76.15, "VASP_eV": {"Li and Hf at 400 eV": 14.36, "Li_sv and Hf_pv at 500 eV": 41.3, "Li_AE_GW and Hf_sv_GW at 900 eV": 80.62}, "error_in_%": {"Li and Hf at 400 eV": -81.1, "Li_sv and Hf_pv at 500 eV": -45.8, "Li_AE_GW and Hf_sv_GW at 900 eV": 5.9}}, {"distance_Å": 0.9, "all_electrons_eV": 48.69, "VASP_eV": {"Li and Hf at 400 eV": 10.42, "Li_sv and Hf_pv at 500 eV": 18.77, "Li_AE_GW and Hf_sv_GW at 900 eV": 50.48}, "error_in_%": {"Li and Hf at 400 eV": -78.6, "Li_sv and Hf_pv at 500 eV": -61.5, "Li_AE_GW and Hf_sv_GW at 900 eV": 3.7}}, {"distance_Å": 1.0, "all_electrons_eV": 31.3, "VASP_eV": {"Li and Hf at 400 eV": 7.91, "Li_sv and Hf_pv at 500 eV": 8.665, "Li_AE_GW and Hf_sv_GW at 900 eV": 31.86}, "error_in_%": {"Li and Hf at 400 eV": -74.7, "Li_sv and Hf_pv at 500 eV": -72.3, "Li_AE_GW and Hf_sv_GW at 900 eV": 1.8}}, {"distance_Å": 1.1, "all_electrons_eV": 20.22, "VASP_eV": {"Li and Hf at 400 eV": 6.18, "Li_sv and Hf_pv at 500 eV": 10.75, "Li_AE_GW and Hf_sv_GW at 900 eV": 20.42}, "error_in_%": {"Li and Hf at 400 eV": -69.4, "Li_sv and Hf_pv at 500 eV": -46.8, "Li_AE_GW and Hf_sv_GW at 900 eV": 1.0}}, {"distance_Å": 1.2, "all_electrons_eV": 13.19, "VASP_eV": {"Li and Hf at 400 eV": 4.908, "Li_sv and Hf_pv at 500 eV": 12.19, "Li_AE_GW and Hf_sv_GW at 900 eV": 13.35}, "error_in_%": {"Li and Hf at 400 eV": -62.8, "Li_sv and Hf_pv at 500 eV": -7.6, "Li_AE_GW and Hf_sv_GW at 900 eV": 1.2}}, {"distance_Å": 1.3, "all_electrons_eV": 8.733, "VASP_eV": {"Li and Hf at 400 eV": 3.935, "Li_sv and Hf_pv at 500 eV": 9.091, "Li_AE_GW and Hf_sv_GW at 900 eV": 8.873}, "error_in_%": {"Li and Hf at 400 eV": -54.9, "Li_sv and Hf_pv at 500 eV": 4.1, "Li_AE_GW and Hf_sv_GW at 900 eV": 1.6}}, {"distance_Å": 1.4, "all_electrons_eV": 5.888, "VASP_eV": {"Li and Hf at 400 eV": 3.158, "Li_sv and Hf_pv at 500 eV": 6.069, "Li_AE_GW and Hf_sv_GW at 900 eV": 5.975}, "error_in_%": {"Li and Hf at 400 eV": -46.4, "Li_sv and Hf_pv at 500 eV": 3.1, "Li_AE_GW and Hf_sv_GW at 900 eV": 1.5}}, {"distance_Å": 1.5, "all_electrons_eV": 4.035, "VASP_eV": {"Li and Hf at 400 eV": 2.503, "Li_sv and Hf_pv at 500 eV": 4.032, "Li_AE_GW and Hf_sv_GW at 900 eV": 4.063}, "error_in_%": {"Li and Hf at 400 eV": -38.0, "Li_sv and Hf_pv at 500 eV": -0.1, "Li_AE_GW and Hf_sv_GW at 900 eV": 0.7}}, {"distance_Å": 1.6, "all_electrons_eV": 2.785, "VASP_eV": {"Li and Hf at 400 eV": 1.935, "Li_sv and Hf_pv at 500 eV": 2.716, "Li_AE_GW and Hf_sv_GW at 900 eV": 2.777}}, {"distance_Å": 1.8, "all_electrons_eV": 1.242, "VASP_eV": {"Li and Hf at 400 eV": 0.988, "Li_sv and Hf_pv at 500 eV": 1.195, "Li_AE_GW and Hf_sv_GW at 900 eV": 1.223}}]}, "notes_on_the_results": {"doubts": ["At 2.4 Å a coupled-cluster amplitude is over 0.25, so one determinant describes the pair poorly, and MP2 and CCSD(T) are less sure there."]}, "run_times": ["a free atom's levels in PySCF, in r²SCAN and then Hartree–Fock, to choose its frozen core, 2 runs (1 atoms): 3 to 20 s each on 16 vCPUs (AMD EPYC).", "all-electron runs of a free atom in PySCF: a search of its configurations in r²SCAN, and then LDA, PBE0, ωB97M-V, Hartree–Fock, MP2 and CCSD(T), 2 runs (1 atoms): 7 to 361 s each on 16 vCPUs (AMD EPYC).", "all-electron runs of the pair at each distance in PySCF: a search of its configurations in r²SCAN, and then LDA, PBE0, ωB97M-V, Hartree–Fock, MP2 and CCSD(T) (2 atoms): 3,488 s on 32 vCPUs (AMD EPYC).", "a search of the pair's configurations, in all-electron Hartree–Fock in PySCF (2 atoms): 2,780 s on 16 vCPUs (AMD EPYC).", "all-electron runs of a free atom in PySCF, from each high-spin filling of its s and d orbitals: r²SCAN, LDA, PBE0, ωB97M-V, Hartree–Fock, MP2 and CCSD(T) (1 atoms): 365 s on 16 vCPUs (Intel Xeon).", "all-electron r²SCAN single points without spin in PySCF, of the pair and its atoms (2 atoms): 67 s on 16 vCPUs (AMD EPYC)."]}